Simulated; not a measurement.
{"formula": "Rb2CuCoF6", "space_group": "Cmmm", "property": "effective masses", "method": {"name": "r²SCAN+U without spin–orbit coupling or phonons, as the bare bands' conductivity masses, averaged over each edge's carriers at 300 K", "program": "The DFT code and BoltzTraP2 26.3.1"}, "notes": ["A carrier's mass is the harmonic mean over directions.", "The distance to the next band is the least at one k-point, among the states within 0.1 eV of the edge.", "The moments are held in their order, which a real crystal may have lost at 300 K. Another order, even of nearly the same energy, can halve or double a heavy mass.", "Values are capped at 50 mₑ. A heavier mass is only rough, and the interpolation's noise can make it far too light.", "These masses can depend strongly on the U, and with the same U two codes differed by a quarter in one of our tests. Real carriers in such a crystal may hop as small polarons, which are left out.", "The remaining notes are on the crystal's structure and ground state.", "r²SCAN+U can choose the wrong magnetic order, or give one to a crystal that really has none.", "With a U, an order of the d orbitals can distort a crystal far more than it really does."], "caution": "Some of these results are doubtful; see the notes after them.", "structure": {"cell": {"a": 8.054, "b": 8.593, "c": 4.048}, "sites": [["Rb", "4e", 0.25, 0.25, 0], ["Cu", "2c", 0.5, 0, 0.5], ["Co", "2d", 0, 0, 0.5], ["F", "2a", 0, 0, 0], ["F", "2b", 0.5, 0, 0], ["F", "4h", 0.2647, 0, 0.5], ["F", "4j", 0, 0.2332, 0.5]], "relaxed_in": "r²SCAN+U (U = 2.3 eV on Co)", "starting_structure": "a calculated one, made by putting other elements into a structure from the Materials Project or the Crystallography Open Database and relaxing it with the learned potential PET-OMat"}, "values": {"electron_mass_mₑ": 6.6, "electron_masses_by_direction_mₑ": {"along a": 3.3, "along c": 6.8, "along b": "over 50"}, "electron_density_of_states_mass_mₑ": 9.8, "effective_density_of_conduction_states_at_300_K_per_cm3": 7.7e+20, "distance_to_the_next_conduction_band_of_its_spin_eV": 2.5, "hole_mass_mₑ": 7.3, "hole_masses_by_direction_mₑ": {"along b": 4.9, "along c": 5.5, "along a": 38}, "hole_density_of_states_mass_mₑ": 8.7, "effective_density_of_valence_states_at_300_K_per_cm3": 6.4e+20, "distance_to_the_next_valence_band_of_its_spin_eV": 0.01}, "ground_state": {"method": "r²SCAN+U", "program": "dft", "energy_above_hull_meV_per_atom": 15, "magnetic_order": "antiferromagnetic", "kind_of_order_is_decided_in_this_method": false}, "notes_on_the_results": {"notes": ["Electrons: 3.33 mₑ along a, 6.82 along c and 120 along b, with a harmonic mean of 6.58. Their density-of-states mass, with all bands and valleys, is 9.80 mₑ. At the edge's own wavevector, the next band of its spin lies 2.60 eV higher. Among the states within 0.1 eV of the edge, that vertical distance falls to about 2.50 eV.", "HSE06 puts a band edge in another valley, so the masses may differ from these.", "The gap of these bands, 1.22 eV, is well under HSE06's, 3.14, but HSE06 can overstate the gaps of such compounds, so either may be the nearer.", "The magnetic cell is twice as large as the crystal's primitive cell. That folds the bands, so the next band can be the same one, brought from another wavevector.", "The remaining notes are on the crystal's structure and ground state.", "The crystal's relaxation began in space group P4/mmm with 10 atoms in the primitive cell, and didn't keep that symmetry.", "The magnetic order is undecided, since the order that was lowest in rougher runs has no final run on this structure.", "The pattern of the opposed spins is in doubt, since the order that was lowest in rougher runs seems to lack a change of structure by which the ground state gained.", "The crystal has moments on Cu, which has no U, and in our tests on such compounds the gap in r²SCAN+U was typically a third of HSE06's."], "on_the_method": {"known_error": "We have no test on magnets or on bands as narrow as its electrons' and holes', whose masses depend strongly on the functional and the U, and whose real carriers often hop as small polarons."}}, "run_times": {"this_property": ["r²SCAN+U single point with band energies, 4 runs (20 atoms, 180 k-points, spin-polarised): from 43 s (bands at 112 k-points) to 2.1 min (bands at 320 k-points) on 16 vCPUs (Intel Xeon), summing to 5.2 min.", "BoltzTraP2, band interpolation and Boltzmann transport (20 atoms, 10 bands, 376 irreducible k-points): 4 s on 4 vCPUs (AMD EPYC).", "Together these used 84 vCPU-minutes."]}}